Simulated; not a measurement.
{"formula": "Ba4ZnTiTa2O12", "space_group": "P4/mmm", "property": "lattice thermal conductivity", "of": {"temperature_K": 300}, "method": {"name": "harmonic phonons by finite displacements in r²SCAN", "program": "Our DFT code for the forces and phonopy 4.13 for the interpolation, with our own scripts for the force constants and sums", "known_error": "In our tests of r²SCAN, 11 of 136 crystals with a measured structure had an imaginary mode, and in 7 crystals whose lowest mode was at 20i to 73i cm⁻¹, VASP's lay within 9 cm⁻¹ of it."}, "notes": ["The values leave out spin–orbit coupling.", "The remaining notes are on the crystal's structure and ground state.", "The gap in r²SCAN is typically 20 to 30% too narrow, by our tests."], "caution": "Some of these results are doubtful; see the notes after them.", "values": {"conductivity_W_per_m_K": null}, "structure": {"cell": {"a": 5.744, "c": 8.15}, "sites": [["Ba", "4i", 0, 0.5, 0.2412], ["Zn", "1a", 0, 0, 0], ["Ti", "1d", 0.5, 0.5, 0.5], ["Ta", "1b", 0, 0, 0.5], ["Ta", "1c", 0.5, 0.5, 0], ["O", "2g", 0, 0, 0.2627], ["O", "2h", 0.5, 0.5, 0.2555], ["O", "4j", 0.2591, 0.2591, 0], ["O", "4k", 0.2522, 0.2522, 0.5]], "relaxed_in": "r²SCAN", "starting_structure": "a calculated one from the Materials Project"}, "ground_state": {"method": "r²SCAN", "program": "our DFT code", "energy_above_hull_meV_per_atom": 18, "magnetic_order": "none"}, "notes_on_the_results": {"notes": ["No conductivity was calculated, since the Boltzmann equation needs every phonon to be real.", "There are imaginary modes at 5 of the 6 wavevectors that were calculated. The lowest calculated mode is 160i cm⁻¹ at Γ. It has 52% of its kinetic energy on O, 25% on Ti and 22% on Ta, and moves the atoms mostly perpendicular to c. So the crystal would distort at 0 K, unless zero-point motion prevents it. Heat can make such a structure stable, which harmonic phonons can't show.", "The remaining notes are on the crystal's structure and ground state.", "Another structure of this formula, one from the Materials Project in space group I4_1/amd, lies 10 meV per atom below the crystal."]}, "run_times": {"this_property": ["Our DFT code, r²SCAN single point (20 atoms, 128 k-points): 40 s on 4 vCPUs (Intel Xeon).", "Our DFT code, r²SCAN single point, 56 runs: from 9 s (20 atoms, 128 k-points) to 62 s (40 atoms, 64 k-points) on 16 vCPUs, summing to 27 min.", "Our DFT code, r²SCAN DFPT permittivity and Born charges with their ground state (20 atoms, 64 k-points, further k-points of its own for the field's response): 15 s on 16 vCPUs (AMD EPYC).", "phonopy, phonon spectrum and thermal properties from given force constants (20 atoms): 3 s on 4 vCPUs (AMD EPYC).", "phonopy, phonon density of states from given force constants (20 atoms): 2 s on 4 vCPUs (AMD EPYC).", "Together these used 7.4 vCPU-hours."]}}